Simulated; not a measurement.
{"formula": "ScIr2Zn", "space_group": "P4/mmm", "property": "Mössbauer parameters", "of": {"nucleus": "193Ir"}, "method": {"name": "r²SCAN", "program": "dft", "known_error": "These runs use's own PAW data, which differ from the ground state's."}, "notes": ["Spin–orbit coupling is left out, which can move the gradients at and beside Ir. In our tests it moved some heavy elements' by next to nothing, and Bi's in Bi₂Se₃ by over half."], "values": {"sites": {"Ir": {"isomer_shift_mm_per_s": -0.07, "quadrupole_splitting_mm_per_s": -0.51, "Vzz_1e21_V_per_m2": -3.32, "asymmetry": 0, "Vzz_axis": "along c (towards a neighbouring Ir)"}}}, "structure": {"cell": {"a": 3.143, "c": 6.08}, "sites": [["Sc", "1a", 0, 0, 0], ["Ir", "2h", 0.5, 0.5, 0.2663], ["Zn", "1b", 0, 0, 0.5]], "relaxed_in": "r²SCAN", "starting_structure": "a calculated one from the Alexandria database"}, "ground_state": {"method": "r²SCAN", "program": "dft", "energy_above_hull_meV_per_atom": 25, "magnetic_order": "none"}, "notes_on_the_results": {"notes": ["The parameters are for atoms at rest. Velocities are for the γ ray of 73 keV. The splitting has the sign of eQVzz, for the ground level's tabulated quadrupole moment Q of +751 mb (Stone, IAEA, INDC(NDS)-0833, 2021).", "By Löwdin's projections in the DFT code, Ir's d orbitals hold 8.27 electrons, and dxy + dx²−y² − (dxz + dyz)/2 − dz² is −0.02, with z along the axis of Vzz. These counts move charge from anions to cations, so they compare only between sites with like neighbours, and to about 0.03 electron. A positive imbalance makes Vzz more positive, but uneven p orbitals, which aren't counted, often outweigh it.", "The isomer shift is against Ir metal, from the density at the nucleus by a straight line that is fitted to the measured shifts of 7 sites. So few sites make the known error itself unsure, and five of them are complex ions, which we calculated in salts of our own choice."]}, "run_times": {"this_property": ["r²SCAN single point with electric field gradients (4 atoms, 16,250 k-points): 77 s on 4 vCPUs (Intel Xeon).", "r²SCAN single point with electric field gradients on a coarser k-mesh as a check (4 atoms, 6,498 k-points): 49 s on 4 vCPUs (Intel Xeon).", "r²SCAN single point (4 atoms, 3,388 k-points): 22 s on 4 vCPUs (AMD EPYC).", "Together these used 9.9 vCPU-minutes."]}}